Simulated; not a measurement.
{"formula": "CuZn2AlSe4", "space_group": "I-42m", "property": "point defect", "of": {"defect": "F on Se's site"}, "method": {"name": "HSE06 supercell at one k-point, with the atoms held where r²SCAN left them after a search in PBEsol, and corrected for its size", "program": "VASP 6.6.1, with our DFT code for the band gap and the permittivities, and pydefect 0.10.1 for the correction", "known_error": "Twenty donors' levels were 0.13 eV from measured ones on average, but the eight deeper than 0.1 eV were 0.3 off and the worst 1.2."}, "notes": ["Charges from +1 to −1 were calculated, in a supercell of 48 atoms whose images lie 10.5 Å apart. There, at one mean-value k-point, away from Γ, VASP relaxed nine defect structures with PBEsol, and then, with r²SCAN, the best at each charge that the defect held. A relaxation stops, often at its first step in the second functional, once it is predicted to gain under 4 meV more in the first or 8 meV in the second, and that gain is counted. One that runs out of steps may have up to 50 meV left. The size correction (after Kumagai and Oba) uses a static permittivity of 9.3.", "Only the nearest neighbours are listed, so longer bonds may be left out.", "The remaining notes are on the crystal's structure and ground state.", "r²SCAN puts Cu's and Ag's filled d levels too high, so such a compound's gap is typically 0.6 to 1.1 eV too narrow, and can close."], "caution": "Some of these results are doubtful; see the notes after them.", "values": {"host_band_gap_eV": 2.24, "stable_charges": [1, -1], "transition_levels": [{"charges": "+1/-1", "above_valence_band_eV": 1.73, "below_conduction_band_eV": 0.51}]}, "structure": {"cell": {"a": 5.633, "c": 11.182}, "sites": [["Cu", "2a", 0, 0, 0], ["Zn", "4d", 0, 0.5, 0.25], ["Al", "2b", 0, 0, 0.5], ["Se", "8i", 0.2485, 0.2485, 0.3781]], "relaxed_in": "r²SCAN", "starting_structure": "a calculated one, made by putting other elements into a structure from the Materials Project or the Crystallography Open Database and relaxing it with the learned potential PET-OMat"}, "ground_state": {"method": "r²SCAN", "program": "our DFT code", "energy_above_hull_meV_per_atom": 0, "magnetic_order": "none"}, "notes_on_the_results": {"notes": ["VASP then ran HSE06 on three of the defect's structures and on the perfect cell, with the atoms held. Those are the states that were stable in r²SCAN or might become so, and the hybrid hasn't tested any other charge. The valence-band top is the perfect cell's highest level, moved by r²SCAN's step from its k-point to the true top, and the gap of 2.2 eV is HSE06's by our DFT code.", "As the Fermi level rises through the gap, the defect's charge goes from +1 to −1. (+1/−1) lies 1.73 eV above the valence-band top and 0.51 eV below the conduction-band bottom. It takes more than one electron at once (negative U), and there the charge 0 lies 0.44 eV higher.", "Counting from the valence-band top, the study from r²SCAN's energies, in the same gap, has (+1/−1) at 1.64 eV.", "At a charge of +1, it has 1 Al at 1.69 Å, where Se had 1 Al at 2.40 Å, 1 Cu at 2.42 Å and 2 Zn at 2.45 Å (of which 1 Cu is now 3.46 Å away and 2 Zn are now 3.03 to 3.19 Å away), and lies 0.7 Å off the site. At a charge of −1, it has 1 Al at 1.69 Å, where Se had 1 Al at 2.40 Å, 1 Cu at 2.42 Å and 2 Zn at 2.45 Å (of which 1 Cu is now 2.74 Å away and 2 Zn are now 2.88 to 2.94 Å away), and lies 1.2 Å off the site, and 2 Zn atoms have moved 0.8 Å towards the defect's site.", "Not every starting structure settled in the search for a distortion that traps an electron at a charge of +1, so a lower state at a charge of 0 may have been missed."]}, "run_times": {"this_property": ["Our DFT code, r²SCAN single point (8 atoms, 75 k-points): 11 s on 4 vCPUs (AMD EPYC).", "Our DFT code, HSE06 single point (8 atoms, 75 k-points): 30 s on 16 vCPUs (AMD EPYC).", "Our DFT code, r²SCAN single point with band energies (8 atoms, 5×5×5 k-mesh, bands at 4 k-points): 12 s on 4 vCPUs (AMD EPYC).", "Our DFT code, r²SCAN DFPT Γ-point phonons, permittivity and Born charges with their ground state (8 atoms, 147 k-points, further k-points of its own for the field's response): 46 s on 16 vCPUs (AMD EPYC).", "pydefect, finite-size charge corrections, 11 runs: 2 to 3 s each on 4 vCPUs (AMD EPYC), summing to 26 s.", "Its runs, timed or not, include those on the perfect crystal, and the semilocal search for the defect's structures."]}}